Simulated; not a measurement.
{"formula": "Na2NpI6", "space_group": "R-3", "property": "orbital make-up of the electronic states", "method": {"name": "r²SCAN+rVV10, with Löwdin's projections of the states", "program": "our DFT code", "known_error": "In our tests on 61 crystals, our DFT code and VASP agreed within 0.05 eV on a centre and 1 point on a share nine times in ten, but another choice of orbitals often changes a share by 10 to 60% of itself, and typically moves a centre by 0.1 eV, or by 0.3 for an early metal's d and 0.7 for a metal's p."}, "notes": ["Our DFT code projects the states on free atoms' orbitals, made orthogonal by Löwdin's method, and our own script averages over energy, so counts and shares are approximate.", "A shell's centre is the mean energy of the middle 80% of its filled states, over all its element's atoms, and its marks are the means around their 10% and 90% points. Its count includes its share of the bonds, so a formally empty shell has one too.", "Energies are from the valence-band top, and states are counted down to −12 eV, or −17 for Np 6d and I 5p. A shell may have gaps between its marks, so its centre is a mean and needn't be a level. Weight in a distant band can pull a mark far out, and the centre too.", "In reality the 5f states of Np are much changed by spin–orbit coupling and by correlation, which are left out, so their figures are only a rough guide.", "The shares of the highest filled and the lowest empty state are means over any states that are degenerate with them. Those within 0.3 eV can differ, since a flatter band nearby can outweigh that state.", "The rest of the states lies in shells that aren't named, such as most elements' outer s, or in no orbital, as between the atoms. Most metals' empty p shells aren't projected on, so their neighbours' counts and shares take in part of that weight.", "The d shell of Np is wide enough to take in part of the neighbours' states, so its weight in the filled states can be too high.", "These states are calculated without spin–orbit coupling, which would split I 5p.", "The remaining notes are on the crystal's structure and ground state.", "A partly filled 5f shell has several states in r²SCAN, and a calculation can end in one that is up to 0.1 eV per atom above the lowest, with another gap and another ranking of the magnetic orders.", "The ground state's moments on neptunium are the spins alone, without the orbital moments that spin–orbit coupling brings. The real moments on neptunium, and their order, may be quite different, or they may vanish.", "r²SCAN puts the filled 5f levels of neptunium too high and the empty ones too low, so the real gap may be much wider than r²SCAN's, as it was by 1.5 to 2 eV in our tests of three dioxides.", "With spin–orbit coupling a gap in r²SCAN+rVV10 is usually too narrow, so it needn't be nearer the real one than the gap without.", "r²SCAN+rVV10 can choose the wrong magnetic order, or give one to a crystal that really has none."], "caution": "The crystal's structure or ground state is in some doubt; see the notes after the results.", "structure": {"cell": {"a": 7.695, "c": 20.71}, "sites": [["Na", "6c", 0, 0, 0.3305], ["Np", "3a", 0, 0, 0], ["I", "18f", -0.0064, 0.3128, 0.9146]], "relaxed_in": "r²SCAN+rVV10", "starting_structure": "a calculated one, made by putting other elements into a structure from the Materials Project or the Crystallography Open Database and relaxing it with the learned potential PET-OMat"}, "values": {"filled_shells": {"Np 6d": {"electrons_per_atom": 2.3, "centre_eV": null, "lower_mark_eV": null, "upper_mark_eV": -1.1}, "Np 5f": {"electrons_per_atom": 4.0, "centre_eV": -0.61, "lower_mark_eV": -1.3, "upper_mark_eV": -0.1}, "I 5p": {"electrons_per_atom": 5.3, "centre_eV": -1.18, "lower_mark_eV": -2.3, "upper_mark_eV": -0.3}}, "shares_within_0.3_eV_of_the_valence_band_top_percent": {"I 5p": 71, "Np 5f": 28, "the rest": 1}, "shares_within_0.3_eV_of_the_conduction_band_bottom_percent": {"Np 5f": 79, "I 5p": 19, "the rest": 1}, "shares_of_the_highest_filled_state_percent": {"I 5p": 62, "Np 5f": 37, "the rest": 1}, "shares_of_the_lowest_empty_state_percent": {"Np 5f": 83, "I 5p": 15, "the rest": 2}}, "ground_state": {"method": "r²SCAN+rVV10", "program": "our DFT code", "energy_above_hull_meV_per_atom": 0, "magnetic_order": "antiferromagnetic"}, "notes_on_the_results": {"notes": ["Part of Np 6d lies far down, among the s bands, which pull its lower mark down to −11.3 eV, and can pull its centre too, which comes out at −2.90 eV, so neither is given as a value.", "The remaining notes are on the crystal's structure and ground state.", "The spins lie 7.7 Å or more apart and hardly couple, so they would be paramagnetic at all but the lowest temperatures.", "The ground state's band edges weren't searched for again with spin–orbit coupling, so its gap with that may be too wide."]}, "run_times": {"this_property": ["Our DFT code, r²SCAN+rVV10 single point with density of states (18 atoms, 36 k-points, 280-point k-mesh for the density of states, spin-polarised): 4.8 min on 16 vCPUs (Intel Xeon)."]}}